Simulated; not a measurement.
{"formula": "LiTl2AgSe2", "space_group": "Ibam", "property": "orbital make-up of the electronic states", "method": {"name": "r²SCAN+rVV10, with Löwdin's projections of the states", "program": "our DFT code", "known_error": "In our tests on 61 crystals, our DFT code and VASP agreed within 0.05 eV on a centre and 1 point on a share nine times in ten, but another choice of orbitals often changes a share by 10 to 60% of itself, and typically moves a centre by 0.1 eV, or by 0.3 for an early metal's d and 0.7 for a metal's p."}, "notes": ["Our DFT code projects the states on free atoms' orbitals, made orthogonal by Löwdin's method, and our own script averages over energy, so counts and shares are approximate.", "A shell's centre is the mean energy of the middle 80% of its filled states, over all its element's atoms, and its marks are the means around their 10% and 90% points. Its count includes its share of the bonds, so a formally empty shell has one too.", "Energies are from the valence-band top, and states are counted down to −12 eV, or −17 for Tl 6s, Tl 6p and Se 4p. A shell may have gaps between its marks, so its centre is a mean and needn't be a level. Weight in a distant band can pull a mark far out, and the centre too.", "The shares of the highest filled and the lowest empty state are means over any states that are degenerate with them. Those within 0.3 eV can differ, since a flatter band nearby can outweigh that state.", "The rest of the states lies in shells that aren't named, such as most elements' outer s, or in no orbital, as between the atoms. Most metals' empty p shells aren't projected on, so their neighbours' counts and shares take in part of that weight.", "These states are calculated without spin–orbit coupling, which would split Se 4p and Tl 6p.", "The remaining notes are on the crystal's structure and ground state.", "r²SCAN+rVV10 puts Cu's and Ag's filled d levels too high, so such a compound's gap is typically 0.6 to 1.1 eV too narrow, and can close.", "With spin–orbit coupling a gap in r²SCAN+rVV10 is usually too narrow, so it needn't be nearer the real one than the gap without."], "structure": {"cell": {"a": 6.045, "b": 16.041, "c": 6.005}, "sites": [["Li", "4a", 0, 0, 0.25], ["Tl", "8j", 0.2314, 0.3252, 0], ["Ag", "4b", 0.5, 0, 0.25], ["Se", "8j", 0.2268, 0.0994, 0]], "relaxed_in": "r²SCAN+rVV10", "starting_structure": "a calculated one from the Alexandria database"}, "values": {"filled_shells": {"Tl 6s": {"electrons_per_atom": 1.8, "centre_eV": -4.85, "lower_mark_eV": -6.4, "upper_mark_eV": -1.2}, "Tl 6p": {"electrons_per_atom": 1.1, "centre_eV": null, "lower_mark_eV": null, "upper_mark_eV": -1.0}, "Ag 4d": {"electrons_per_atom": 9.8, "centre_eV": -3.77, "lower_mark_eV": -4.6, "upper_mark_eV": -2.0}, "Se 4p": {"electrons_per_atom": 4.8, "centre_eV": -2.08, "lower_mark_eV": -4.9, "upper_mark_eV": -0.5}}, "shares_within_0.3_eV_of_the_valence_band_top_percent": {"Se 4p": 74, "Tl 6s": 10, "Ag 4d": 9, "Tl 6p": 3, "the rest": 3}, "shares_within_0.3_eV_of_the_conduction_band_bottom_percent": {"Tl 6p": 77, "Se 4p": 6, "Tl 6s": 4, "Ag 4d": 2, "the rest": 11}, "shares_of_the_highest_filled_state_percent": {"Se 4p": 78, "Ag 4d": 10, "Tl 6s": 8, "Tl 6p": 2, "the rest": 2}, "shares_of_the_lowest_empty_state_percent": {"Tl 6p": 81, "Tl 6s": 4, "Se 4p": 2, "Ag 4d": 1, "the rest": 12}}, "ground_state": {"method": "r²SCAN+rVV10", "program": "our DFT code", "energy_above_hull_meV_per_atom": 15, "magnetic_order": "none"}, "notes_on_the_results": {"notes": ["Part of Tl 6p lies far down, among the s bands, which pull its lower mark down to −11.8 eV, and can pull its centre too, which comes out at −3.90 eV, so neither is given as a value."]}, "run_times": {"this_property": ["Our DFT code, r²SCAN+rVV10 single point with density of states (12 atoms, 5×5×5 k-mesh, 10×10×10 k-mesh for the density of states): 68 s on 16 vCPUs (Intel Xeon)."]}}